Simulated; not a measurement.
{"material": "amorphous Si₉₃Ti₇ oxide", "family": "silicate glasses and oxynitrides", "design": {"base": "Si", "second": "Ti", "second_percent": 7, "third": null, "third_percent": 0, "fourth": null, "fourth_percent": 0, "nitrogen": 0}, "nominal_atomic_percent": {"O": 66.67, "Si": 31.0, "Ti": 2.33}, "method": "One cell of this glass, which learned potentials quenched from the melt and DFT then relaxed. One cell's values scatter about the glass's. Springs kept the hot anions from pairing. So fast a quench leaves more disorder than a real glass has, and the composition may really crystallise or unmix. VASP then calculated the cells in r²SCAN+rVV10 at one k-point, without spin. A learned potential proposes how the ions follow a strain or a field, and directions in which it slides are pinned. That can leave one cell's modulus a fifth too high. The moduli are Voigt's averages, an upper bound. Neighbours are counted within 1.32 times the cation's usual distance to its three nearest anions, and their means are over the cations. The mean bond length averages each kind of bond's median. The formation energy is from the elements' crystals and molecules, with no correction. The electrons' responses are plain r²SCAN's. The spectrum is of independent electrons on a finer mesh, with the empty bands raised by HSE06's shift. Tauc's line is fitted where α is 30,000 to 100,000 per cm, and no gap is given where it ends well below the cells' lowest transitions. The index is at 633 nm, from ε∞ in a finite field, with that spectrum's dispersion.", "check_against_measurements": {"summary": "Against measurements on dense films and bulk glasses of oxides and oxynitrides, this method's mean error, and its root-mean-square error in a change, were: density 1% low and 5% (45 cases); Young's modulus 18% low and 21% (29 cases); index 1% high and 3% (34 cases); dielectric constant κ 3% low and 37% (76 cases); Tauc gap 13% low and 23% (31 cases, and 1 with no value). Over amorphous materials of all sorts, they were 1% high and 2% for 50 bond lengths, and 1% high and 13% for 53 coordination numbers. No formation energy or thermal conductivity was compared.", "properties": {"density": {"bar": "met", "least_change_taken_as_resolved": "12%"}, "Young's modulus": {"bar": "missed, with an error in a change of 21% (23% among films), against a bar of 11% and 64% for predicting no change", "least_change_taken_as_resolved": "26%"}, "refractive index": {"bar": "missed, with an error in a change of 4.1% among films, against a bar of 3.5% and 19% for predicting no change", "least_change_taken_as_resolved": "7%"}, "dielectric constant κ": {"bar": "missed, with an error in a change of 37% (45% among films), against a bar of 15% and 90% for predicting no change", "least_change_taken_as_resolved": "45%"}, "Tauc gap": {"bar": "missed, with an error in a change of 23%, against a bar of 9% and 39% for predicting no change", "least_change_taken_as_resolved": "26%"}, "mean bond length": {"bar": "missed, with an error in a change of 2.7% among films, against a bar of 2% and 22% for predicting no change", "least_change_taken_as_resolved": "4%"}, "mean coordination number": {"bar": "missed, with an error in a change of 13% (15% among films), against a bar of 10% and 69% for predicting no change", "least_change_taken_as_resolved": "17%"}}}, "atoms_in_the_cell": {"O": 68, "Si": 31, "Ti": 3}, "density_g_per_cm3": 2.03, "youngs_modulus_gpa": 58.167, "mean_coordination": 4.0, "mean_bond_length_angstrom": 1.64, "formation_energy_ev_per_atom": -2.995, "static_dielectric_constant": 3.595, "refractive_index": 1.45, "bulk_modulus_gpa": 36.205, "shear_modulus_gpa": 23.602, "electronic_dielectric_constant": 2.074, "hse06_gap_between_levels_at_gamma_ev": 5.759, "failures": [], "structure_from_the_learned_potential": {"cubic_cell_side_angstrom": 11.984, "positions_angstrom": {"O": [[11.606, 1.517, 11.531], [8.086, 5.7, 1.25], [11.4, 3.764, 5.671], [6.013, 0.388, 2.078], [3.399, 10.961, 8.367], [4.026, 3.429, 11.616], [9.428, 7.259, 8.041], [11.897, 7.936, 8.885], [11.72, 1.21, 6.022], [0.766, 3.142, 7.777], [0.17, 5.596, 3.986], [7.548, 9.411, 9.836], [10.026, 11.753, 0.577], [2.878, 10.461, 2.824], [7.981, 7.327, 11.256], [1.119, 10.106, 9.604], [3.836, 5.689, 10.308], [1.667, 0.987, 9.919], [5.171, 9.975, 0.575], [8.533, 2.356, 3.527], [10.835, 3.451, 3.134], [2.026, 8.919, 7.423], [10.593, 0.737, 2.931], [0.538, 11.524, 1.537], [7.792, 9.165, 7.273], [1.267, 11.362, 6.942], [1.814, 6.811, 2.408], [11.202, 7.376, 2.273], [5.695, 5.268, 0.254], [2.414, 7.803, 9.744], [0.855, 3.44, 10.418], [1.604, 0.118, 4.462], [6.932, 7.123, 8.718], [8.054, 11.626, 8.699], [11.491, 10.656, 5.072], [9.936, 9.761, 8.616], [8.549, 3.914, 9.436], [9.621, 5.39, 4.605], [7.687, 6.687, 6.097], [3.301, 10.425, 5.587], [7.287, 4.314, 4.88], [1.363, 8.799, 0.826], [8.893, 4.647, 7.018], [2.075, 1.959, 0.34], [4.089, 2.164, 2.06], [7.462, 3.453, 11.753], [2.731, 10.941, 11.654], [5.89, 4.222, 9.832], [5.502, 8.036, 10.808], [8.808, 8.199, 1.73], [1.749, 6.325, 11.764], [4.197, 0.364, 4.045], [1.49, 5.471, 9.118], [0.536, 8.253, 4.334], [10.617, 10.003, 2.317], [10.2, 2.541, 7.697], [5.942, 2.197, 4.057], [9.925, 8.587, 4.235], [7.116, 11.789, 11.25], [9.63, 2.301, 1.069], [6.922, 1.859, 9.615], [9.212, 1.218, 10.549], [4.514, 0.89, 11.796], [10.964, 4.707, 8.866], [11.113, 8.555, 6.547], [6.713, 3.819, 2.284], [6.339, 7.757, 1.307], [3.746, 7.728, 0.812]], "Si": [[10.098, 8.515, 2.611], [0.52, 4.182, 9.022], [2.587, 10.41, 7.054], [8.33, 10.039, 8.57], [2.166, 7.391, 0.937], [10.99, 4.541, 4.33], [1.36, 8.665, 8.89], [7.014, 4.539, 0.892], [11.27, 9.047, 5.047], [8.368, 5.264, 5.634], [11.556, 2.612, 6.784], [6.97, 7.934, 10.136], [7.916, 7.525, 7.466], [5.155, 8.365, 0.386], [7.156, 3.198, 3.708], [7.821, 7.256, 0.89], [10.598, 8.38, 8.048], [4.839, 4.661, 10.989], [1.066, 1.98, 11.052], [3.677, 2.119, 0.49], [7.223, 3.361, 10.138], [0.49, 11.837, 5.608], [10.081, 1.241, 11.894], [2.342, 6.27, 10.242], [10.943, 11.498, 1.889], [2.999, 11.292, 4.218], [7.82, 0.577, 10.011], [9.639, 3.967, 8.267], [0.459, 7.007, 3.268], [5.055, 1.288, 3.058], [9.904, 2.204, 2.675]], "Ti": [[2.391, 11.325, 9.907], [1.943, 10.455, 1.23], [5.736, 11.684, 0.422]]}}, "structure_relaxed_by_dft": {"cubic_cell_side_angstrom": 11.98, "positions_angstrom": {"O": [[11.604, 1.535, 11.507], [8.084, 5.701, 1.277], [11.396, 3.777, 5.688], [6.019, 0.387, 2.103], [3.404, 10.929, 8.326], [4.038, 3.419, 11.626], [9.409, 7.255, 8.064], [11.886, 7.923, 8.879], [11.724, 1.219, 6.009], [0.767, 3.135, 7.786], [0.181, 5.603, 3.997], [7.562, 9.392, 9.847], [10.035, 11.753, 0.559], [2.884, 10.452, 2.78], [7.95, 7.277, 11.237], [1.105, 10.115, 9.578], [3.822, 5.697, 10.343], [1.669, 0.978, 9.904], [5.151, 9.98, 0.605], [8.548, 2.344, 3.538], [10.852, 3.446, 3.147], [2.002, 8.898, 7.403], [10.615, 0.731, 2.919], [0.561, 11.541, 1.484], [7.795, 9.168, 7.281], [1.259, 11.345, 6.917], [1.816, 6.84, 2.415], [11.2, 7.369, 2.271], [5.691, 5.267, 0.285], [2.406, 7.815, 9.747], [0.902, 3.444, 10.422], [1.571, 0.085, 4.423], [6.901, 7.123, 8.704], [8.042, 11.625, 8.714], [11.442, 10.661, 5.077], [9.939, 9.763, 8.627], [8.536, 3.906, 9.432], [9.626, 5.392, 4.603], [7.699, 6.689, 6.093], [3.263, 10.386, 5.544], [7.302, 4.301, 4.889], [1.354, 8.817, 0.803], [8.91, 4.654, 7.021], [2.086, 1.937, 0.343], [4.088, 2.166, 2.082], [7.458, 3.456, 11.759], [2.771, 10.924, 11.597], [5.886, 4.245, 9.847], [5.486, 8.051, 10.808], [8.827, 8.219, 1.673], [1.723, 6.338, 11.763], [4.168, 0.36, 4.045], [1.491, 5.479, 9.114], [0.515, 8.266, 4.338], [10.656, 10.001, 2.297], [10.196, 2.535, 7.702], [5.948, 2.184, 4.077], [9.9, 8.597, 4.203], [7.138, 11.781, 11.269], [9.636, 2.302, 1.076], [6.896, 1.86, 9.635], [9.205, 1.244, 10.544], [4.532, 0.877, 11.829], [10.964, 4.691, 8.892], [11.068, 8.546, 6.539], [6.729, 3.793, 2.294], [6.344, 7.764, 1.303], [3.738, 7.727, 0.811]], "Si": [[10.101, 8.524, 2.58], [0.531, 4.18, 9.031], [2.574, 10.383, 7.024], [8.332, 10.04, 8.582], [2.155, 7.406, 0.936], [10.999, 4.545, 4.337], [1.348, 8.662, 8.88], [7.016, 4.537, 0.912], [11.232, 9.05, 5.044], [8.375, 5.264, 5.637], [11.553, 2.612, 6.787], [6.951, 7.923, 10.128], [7.902, 7.526, 7.469], [5.149, 8.372, 0.396], [7.166, 3.179, 3.723], [7.822, 7.25, 0.88], [10.583, 8.373, 8.052], [4.835, 4.669, 11.01], [1.081, 1.972, 11.045], [3.687, 2.112, 0.508], [7.21, 3.366, 10.145], [0.471, 11.829, 5.592], [10.083, 1.253, 11.884], [2.332, 6.281, 10.245], [10.965, 11.498, 1.864], [2.977, 11.27, 4.185], [7.813, 0.586, 10.022], [9.636, 3.964, 8.275], [0.459, 7.015, 3.275], [5.052, 1.283, 3.077], [9.919, 2.201, 2.681]], "Ti": [[2.4, 11.316, 9.863], [1.963, 10.467, 1.181], [5.76, 11.675, 0.451]]}}, "run_times": ["melt and quench on the learned potential PET-MAD-S 1.6 (with VASP's single points, to correct its pressure), 6 runs (99 to 102 atoms): 4,328 to 8,093 s each on 4 vCPUs (AMD EPYC).", "r²SCAN+rVV10 relaxation in VASP, 6 runs (99 to 102 atoms): 255 to 990 s each on 16 vCPUs (AMD EPYC, Intel Xeon).", "r²SCAN response to a field in VASP, 4 runs (99 to 102 atoms): 1,385 to 2,159 s each on 16 vCPUs (AMD EPYC).", "r²SCAN+rVV10 force constants in VASP, 4 runs (99 to 102 atoms): 479 to 1,034 s each on 16 vCPUs (AMD EPYC, Intel Xeon).", "r²SCAN+rVV10 elastic constants in VASP, 6 runs (99 to 102 atoms): 635 to 1,922 s each on 16 vCPUs (AMD EPYC, Intel Xeon).", "HSE06 levels in VASP, 4 runs (99 to 102 atoms): 116 to 192 s each on 16 vCPUs (AMD EPYC, Intel Xeon).", "r²SCAN optical spectrum in VASP, 4 runs (99 to 102 atoms): 381 to 863 s each on 16 vCPUs (AMD EPYC, Intel Xeon).", "r²SCAN response to a field in VASP (again, by damped steps, as the Born charges had missed their sum rule), 3 runs (99 to 102 atoms): 1,153 to 2,859 s each on 16 vCPUs (AMD EPYC, Intel Xeon)."]}